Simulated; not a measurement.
{"formula": "GaTeSe2", "space_group": "P1", "property": "refractive index and optical absorption", "method": {"name": "r²SCAN+rVV10 by independent particles, moved to HSE06's gap, without excitons, local fields, phonons or spin–orbit coupling", "program": "dft", "known_error": "In our tests on 54 crystals with direct gaps over 1.2 eV, it missed the refractive index measured below the gap by 3% on average, while Abbe numbers were about a quarter too high, and absorption near the edge was often only half the measured."}, "notes": ["If p, d or f levels of Te form a band edge, spin–orbit coupling mixes them, which can brighten a weak or forbidden transition, though not one that parity forbids, and can shrink the spread between polarisations.", "The onsets share the error of HSE06's gap. In our tests on 150 semiconductors to which it gave 1 to 4 eV, HSE06 missed the measured gap by 0.3 eV on average, and was up to about 1 eV too narrow in ionic ones.", "Coordinates of k are in the reciprocal axes of the conventional cell.", "The remaining notes are on the crystal's structure and ground state.", "Without spin–orbit coupling, a narrow gap in r²SCAN+rVV10 of a compound of Sb, Te, Hg or Tl can be too wide as well as too narrow."], "caution": "Some of these results are doubtful; see the notes after them.", "structure": {"cell": {"a": 6.495, "b": 6.605, "c": 6.976, "alpha": 67.19, "beta": 74.58, "gamma": 60.29}, "sites": [["Ga", "1a", 0, 0, 0], ["Ga", "1a", 0.359, 0.3657, -0.006], ["Te", "1a", 0.1761, 0.3627, 0.5612], ["Te", "1a", 0.363, 0.6679, 0.5869], ["Se", "1a", -0.0013, 0.6012, 0.1752], ["Se", "1a", 0.3794, 0.0084, 0.9531], ["Se", "1a", 0.6854, 0.3007, 0.1341], ["Se", "1a", 0.9652, 0.032, 0.641]], "relaxed_in": "r²SCAN+rVV10", "starting_structure": "a calculated one from the Alexandria database"}, "values": {"refractive_index_at_long_wavelengths": 2.95, "electronic_permittivity": 8.68, "refractive_index_at_589_nm": 3.38, "refractive_index_at_589_nm_by_polarisation": {"at 47° from a": 2.83, "at 28° from c": 3.53, "at 13° from b": 3.72}, "birefringence_at_long_wavelengths": 0.568, "birefringence_at_589_nm": 0.889, "abbe_number": null, "onset_of_direct_absorption_at_1_per_μm_eV": 1.67, "onset_above_band_gap_eV": 0.26, "onset_of_direct_absorption_at_10_per_μm_eV": 2.54, "direct_absorption_at_589_nm_per_μm": 5.9, "efficiency_of_an_ideal_solar_cell_0.5_μm_thick_by_direct_absorption_percent": 23.5}, "ground_state": {"method": "r²SCAN+rVV10", "program": "dft", "energy_above_hull_meV_per_atom": 99, "magnetic_order": "none"}, "notes_on_the_results": {"notes": ["Every transition is moved up by 0.56 eV, which makes the least direct gap 1.65 eV, as in HSE06. The band gap in HSE06 is 1.42 eV, and without phonons nothing is absorbed between the two.", "The transition across r²SCAN+rVV10's least direct gap, at the zone-boundary point k = (0, 0.5, 0), is weak: its Kane energy 2|p|²/m is 0.33 eV, as a mean over polarisations. The first transition at that point whose mean Kane energy is 1 eV or more lies 1.86 eV higher.", "Some polarisation reaches 1 per μm at 1.65 eV, and at 1.80 eV all of them do, a spread of 0.15 eV. The first polarisation lies at 57° from b and the last at 47° from a, 84° apart.", "Up to 9 eV, the mean ε₂, smoothed by 0.1 eV, has a peak of 13 at 3.4 eV.", "Light of 589 nm lies above the direct gap, so the index there is the real part of a complex one, which we haven't tested and which can change fast with the wavelength. The mean index rises by 0.3246 from 656 to 486 nm, for an Abbe number of 7.3, which doesn't count, since the crystal absorbs at or near those wavelengths.", "Sunlight (AM1.5G) offers 32.1 mA/cm² above the band gap of 1.42 eV, of which a film 500 nm thick on a mirror, with no reflection at its front, absorbs 22.9 by direct transitions. With only the radiative loss of a perfect absorber with that gap, a film's efficiency would be 23.5%."]}, "run_times": {"this_property": ["HSE06 single point with band energies (8 atoms, 64 k-points, bands at 2 k-points): 39 s on 16 vCPUs (Intel Xeon).", "r²SCAN+rVV10 single point with independent-particle optics (8 atoms, 180 k-points, 104 bands, k·p interpolation between the k-points): 50 s on 16 vCPUs (Intel Xeon).", "r²SCAN+rVV10 single point with independent-particle optics (8 atoms, 180 k-points, 1 k-point for the optics, 14 empty bands): 35 s on 16 vCPUs (Intel Xeon).", "Together these used 33 vCPU-minutes."]}}